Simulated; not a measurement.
{"formula": "Cs2KTl3F6", "space_group": "C2/m", "property": "effective masses", "method": {"name": "r²SCAN without spin–orbit coupling or phonons, as the bare bands' conductivity masses, averaged over each edge's carriers at 300 K", "program": "The DFT code and BoltzTraP2 26.3.1"}, "notes": ["A carrier's mass is the harmonic mean over directions.", "The distance to the next band is the least at one k-point, among the states within 0.1 eV of the edge.", "Spin–orbit coupling on its heavy atoms can change the masses markedly.", "Coordinates of k are in the reciprocal axes of the conventional cell.", "The remaining notes are on the crystal's structure and ground state.", "Without spin–orbit coupling, the gap in r²SCAN of a halide of Tl or Pb is typically about 10% too narrow.", "With spin–orbit coupling a gap in r²SCAN is usually too narrow, so it needn't be nearer the real one than the gap without."], "caution": "Some of these results are doubtful; see the notes after them.", "structure": {"cell": {"a": 17.727, "b": 3.989, "c": 8.048, "beta": 101.63}, "sites": [["Cs", "4i", 0.3299, 0, 0.6867], ["K", "2a", 0, 0, 0], ["Tl", "2c", 0, 0, 0.5], ["Tl", "4i", 0.3445, 0, 0.176], ["F", "4i", 0.146, 0, 0.039], ["F", "4i", 0.1552, 0, 0.5702], ["F", "4i", 0.4913, 0, 0.2332]], "relaxed_in": "r²SCAN", "starting_structure": "a calculated one from the Alexandria database"}, "values": {"electron_mass_mₑ": 0.98, "electron_masses_by_direction_mₑ": {"along b": 0.4, "at 6° from c": 2.7, "at 6° from the normal to the bc plane": 5.8}, "electron_density_of_states_mass_mₑ": 2.3, "effective_density_of_conduction_states_at_300_K_per_cm3": 8.7e+19, "conduction_bottom_at": "zone-boundary point k = (0.5, 0.5, −0.5)", "distance_to_the_next_conduction_band_eV": 0.64, "hole_mass_mₑ": 5.2, "hole_masses_by_direction_mₑ": {"along b": 2.4, "at 2° from the normal to the ab plane": 8.5, "at 2° from a": 29}, "hole_density_of_states_mass_mₑ": 9.6, "effective_density_of_valence_states_at_300_K_per_cm3": 7.4e+20, "valence_top_at": "near k = (0.04, 0.43, −0.5)", "distance_to_the_next_valence_band_eV": 0.0}, "ground_state": {"method": "r²SCAN", "program": "dft", "energy_above_hull_meV_per_atom": 38, "magnetic_order": "none"}, "notes_on_the_results": {"on_the_method": {"known_error": "We have no test on bands as narrow as its holes', whose masses depend strongly on the functional, and whose real carriers often hop as small polarons."}}, "run_times": {"this_property": ["r²SCAN single point with band energies, 5 runs (12 atoms, 36 k-points): from 5 s (bands at 60 k-points) to 16 s (bands at 320 k-points) on 16 vCPUs, summing to 60 s.", "r²SCAN single point with band energies, 2 runs (12 atoms, 36 k-points): 9 s (bands at 1 k-point) and 15 s (bands at 43 k-points) on 4 vCPUs (Intel Xeon).", "BoltzTraP2, band interpolation and Boltzmann transport (12 atoms, 5 bands, 614 irreducible k-points): 22 s on 4 vCPUs (Intel Xeon).", "Together these used 19 vCPU-minutes."]}}